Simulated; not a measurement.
{"formula": "Sc8IrCu2", "space_group": "C2/m", "property": "Mössbauer parameters", "of": {"nucleus": "193Ir"}, "method": {"name": "r²SCAN", "program": "dft", "known_error": "These runs use the DFT code's usual PAW data, as the ground state did."}, "notes": ["The hyperfine field rests on the calculated magnetic order, leaves out its orbital and dipolar parts, which can be as large, and isn't given as a value. It has hardly been tested at this nucleus, and may be several times off.", "Spin–orbit coupling is left out, which can move the gradients at and beside Ir. In our tests it moved some heavy elements' by next to nothing, and Bi's in Bi₂Se₃ by over half.", "The gradients are those of the magnetic state, whose order, uneven filling of the orbitals or slight distortion can give a site a gradient or an asymmetry that the structure's symmetry forbids.", "Where the asymmetry is near 1, the signs and Vzz's axis say little."], "caution": "The crystal's structure or ground state is in some doubt; see the notes after the results.", "values": {"sites": {"Ir": {"isomer_shift_mm_per_s": 2.38, "quadrupole_splitting_mm_per_s": -2.03, "Vzz_1e21_V_per_m2": -11.7, "asymmetry": 0.9, "Vzz_axis": "along b", "contact_hyperfine_field_T": null}}}, "structure": {"cell": {"a": 15.841, "b": 4.745, "c": 6.261, "beta": 108.93}, "sites": [["Sc", "4i", 0.0939, 0, 0.4474], ["Sc", "4i", 0.1691, 0, 0.9756], ["Sc", "4i", 0.3052, 0, 0.6908], ["Sc", "4i", 0.4695, 0, 0.21], ["Ir", "2a", 0, 0, 0], ["Cu", "4i", 0.3184, 0, 0.2938]], "relaxed_in": "r²SCAN", "starting_structure": "a guess, made by putting other elements into a known structure and scaling its cell"}, "ground_state": {"method": "r²SCAN", "program": "dft", "energy_above_hull_meV_per_atom": 1, "magnetic_order": "antiferromagnetic", "kind_of_order_is_decided_in_this_method": false}, "notes_on_the_results": {"notes": ["The parameters are for atoms at rest. Velocities are for the γ ray of 73 keV. The splitting has the sign of eQVzz, for the ground level's tabulated quadrupole moment Q of +751 mb (Stone, IAEA, INDC(NDS)-0833, 2021).", "At Ir the calculation gives a contact hyperfine field of zero.", "By Löwdin's projections in the DFT code, Ir's d orbitals hold 8.10 electrons, and dxy + dx²−y² − (dxz + dyz)/2 − dz² is −0.05, with z along the axis of Vzz. These counts move charge from anions to cations, so they compare only between sites with like neighbours, and to about 0.03 electron. A positive imbalance makes Vzz more positive, but uneven p orbitals, which aren't counted, often outweigh it.", "The isomer shift is against Ir metal, from the density at the nucleus by a straight line that is fitted to the measured shifts of 7 sites. So few sites make the known error itself unsure, and five of them are complex ions, which we calculated in salts of our own choice.", "The remaining notes are on the crystal's structure and ground state.", "The magnetic order is undecided, since the lowest states are too close to rank with confidence. Only some starts reach its moments, and DFT often gives such a metal moments that the real one lacks, so this one's may not be real."]}, "run_times": {"this_property": ["r²SCAN single point with electric field gradients (22 atoms, 480 k-points, spin-polarised): 4.7 min on 16 vCPUs (Intel Xeon).", "r²SCAN single point with electric field gradients on a coarser k-mesh as a check (22 atoms, 225 k-points, spin-polarised): 4.4 min on 16 vCPUs (Intel Xeon).", "r²SCAN single point (22 atoms, 225 k-points, spin-polarised): 2.2 min on 16 vCPUs (AMD EPYC).", "Together these used 3.0 vCPU-hours."]}}